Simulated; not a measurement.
{"formula": "SrMg2AuGa", "space_group": "I4mm", "property": "Bader charges", "method": {"name": "r²SCAN, with Bader's analysis of the density", "program": "our DFT code", "known_error": "In our tests on over 100 crystals, our DFT code's and VASP's mean charges of an element differed by 0.01 e in the median, and by about 0.3 e at most, in perchlorates, where our DFT code's match a calculation with all the electrons."}, "notes": ["A Bader charge is not an oxidation state: in a salt it's usually smaller, and in an alloy it also counts how the atoms share the space.", "Our own script averages the atoms' charges, and gives any maximum of the density on a bond between two like atoms of a non-metal or metalloid to those atoms.", "Electrons between the atoms, as in an electride, count as an atom's unless the density has a maximum there.", "The values leave out spin–orbit coupling."], "structure": {"cell": {"a": 4.468, "c": 11.962}, "sites": [["Sr", "2a", 0, 0, 0], ["Mg", "4b", 0, 0.5, 0.2496], ["Au", "2a", 0, 0, 0.6117], ["Ga", "2a", 0, 0, 0.3947]], "relaxed_in": "r²SCAN", "starting_structure": "a calculated one from the Open Quantum Materials Database"}, "values": {"mean_charges_e": {"Sr": 1.39, "Mg": 1.39, "Au": -2.33, "Ga": -1.83}, "mean_basin_volumes_Å3": {"Sr": 20.5, "Mg": 8.6, "Au": 42.8, "Ga": 38.9}}, "ground_state": {"method": "r²SCAN", "program": "our DFT code", "energy_above_hull_meV_per_atom": 45, "magnetic_order": "none"}, "run_times": {"this_property": ["Our DFT code, r²SCAN single point with Bader charges (5 atoms, 864 k-points): 20 s on 4 vCPUs (AMD EPYC)."]}}